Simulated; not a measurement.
{"formula": "La3NiWO6S3", "space_group": "P6_3/m", "property": "magnetic moments under pressure", "method": {"name": "r²SCAN, from cells of slightly less and more volume with the shape and atoms relaxed, at 0 K", "program": "dft", "known_error": "In our tests of r²SCAN on three strongly magnetic metals, the net moment's fall with pressure was within 12% of the measured one in two of them, but three times too small in YFe₂, and in 29 crystals whose d ln m/d ln V was 1 or more, another meta-GGA found no magnetic order in half, and typically differed by a factor of two in the rest."}, "notes": ["The values leave out spin–orbit coupling.", "The remaining notes are on the crystal's structure and ground state.", "Without a U, r²SCAN can turn an insulating oxide or halide with moments into a metal.", "r²SCAN can give a metal moments that are too large, or that the real one lacks, and can choose the wrong order."], "caution": "Some of these results are doubtful; see the notes after them.", "values": {"log_moment_slope_with_log_volume": 0.47, "hydrostatic_bulk_modulus_GPa": 113}, "structure": {"cell": {"a": 9.415, "c": 5.526}, "sites": [["La", "6h", 0.4056, 0.0896, 0.25], ["Ni", "2b", 0, 0, 0], ["W", "2c", "1/3", "2/3", 0.25], ["O", "12i", 0.1627, 0.5273, 0.0257], ["S", "6h", 0.0451, 0.8265, 0.25]], "relaxed_in": "r²SCAN", "starting_structure": "a calculated one from the Alexandria database"}, "ground_state": {"method": "r²SCAN", "program": "dft", "energy_above_hull_meV_per_atom": 0, "magnetic_order": "ferromagnetic", "kind_of_order_is_decided_in_this_method": false}, "notes_on_the_results": {"notes": ["With 2% less and more volume (steps of 0.02 in ln V), and the shape and atoms relaxed, in the same magnetic order, the pressure changes by +2.39 and −2.14 GPa, which is a bulk modulus of 113 GPa. Each 1% of volume changes a by 0.32% and c by 0.35%.", "The integral of the spin density's size, which is 0.09 μB per atom, changes by −0.90% when squeezed and by +0.97% when stretched, so d ln m/d ln V is 0.47. The net moment doesn't change.", "Its elastic constants didn't settle whether the structure is mechanically stable, and these results are for it with its symmetry kept.", "The remaining notes are on the crystal's structure and ground state.", "The magnetic order is undecided, since the lowest states are too close to rank with confidence."]}, "run_times": {"this_property": ["r²SCAN relaxation in a fixed cell, 5 runs (28 atoms, 112 k-points, spin-polarised): from 34 s (2 steps) to 55 s (5 steps) on 16 vCPUs (AMD EPYC), summing to 3.6 min."]}}